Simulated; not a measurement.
{"formula": "Tl2PbSnF6", "space_group": "P1", "property": "orbital make-up of the electronic states", "method": {"name": "r²SCAN, with Löwdin's projections of the states", "program": "our DFT code", "known_error": "In our tests on 61 crystals, our DFT code and VASP agreed within 0.05 eV on a centre and 1 point on a share nine times in ten, but another choice of orbitals often changes a share by 10 to 60% of itself, and typically moves a centre by 0.1 eV, or by 0.3 for an early metal's d and 0.7 for a metal's p."}, "notes": ["Our DFT code projects the states on free atoms' orbitals, made orthogonal by Löwdin's method, and our own script averages over energy, so counts and shares are approximate.", "A shell's centre is the mean energy of the middle 80% of its filled states, over all its element's atoms, and its marks are the means around their 10% and 90% points. Its count includes its share of the bonds, so a formally empty shell has one too.", "What a shell has below the lowest energy that is counted, as in the 2s bands of N, O and F, is left out, so its count can be short.", "Energies are from the valence-band top, and states are counted down to −12 eV, or −17 for Tl 6s, Pb 6s and Sn 5s. A shell may have gaps between its marks, so its centre is a mean and needn't be a level. Weight in a distant band can pull a mark far out, and the centre too.", "The shares of the highest filled and the lowest empty state are means over any states that are degenerate with them. Those within 0.3 eV can differ, since a flatter band nearby can outweigh that state.", "The rest of the states lies in shells that aren't named, such as most elements' outer s, or in no orbital, as between the atoms.", "These states are calculated without spin–orbit coupling, which would split Pb 6p, Sn 5p and Tl 6p.", "The remaining notes are on the crystal's structure and ground state.", "Without spin–orbit coupling, the gap in r²SCAN of a halide of Tl or Pb is typically about 10% too narrow.", "With spin–orbit coupling a gap in r²SCAN is usually too narrow, so it needn't be nearer the real one than the gap without."], "structure": {"cell": {"a": 6.664, "b": 6.111, "c": 6.646, "alpha": 68.47, "beta": 54.4, "gamma": 69.36}, "sites": [["Tl", "1a", 0, 0, 0], ["Tl", "1a", 0.4923, 0.5064, 0.4988], ["Pb", "1a", 0.254, 0.2554, 0.2567], ["Sn", "1a", 0.769, 0.746, 0.7556], ["F", "1a", 0.1232, 0.8922, 0.5614], ["F", "1a", 0.0594, 0.3869, 0.6338], ["F", "1a", 0.43, 0.6008, 0.1166], ["F", "1a", 0.6282, 0.0553, 0.9231], ["F", "1a", 0.5391, 0.1253, 0.3617], ["F", "1a", 0.8838, 0.6035, 0.0167]], "relaxed_in": "r²SCAN", "starting_structure": "a calculated one from the Alexandria database"}, "values": {"filled_shells": {"Tl 6s": {"electrons_per_atom": 1.8, "centre_eV": -3.2, "lower_mark_eV": -5.4, "upper_mark_eV": -1.4}, "Tl 6p": {"electrons_per_atom": 0.5, "centre_eV": -3.44, "lower_mark_eV": -5.6, "upper_mark_eV": -1.1}, "Pb 6s": {"electrons_per_atom": 1.8, "centre_eV": -5.78, "lower_mark_eV": -7.8, "upper_mark_eV": -1.5}, "Pb 6p": {"electrons_per_atom": 0.8, "centre_eV": -3.86, "lower_mark_eV": -5.3, "upper_mark_eV": -1.5}, "Sn 5s": {"electrons_per_atom": 1.6, "centre_eV": -3.29, "lower_mark_eV": -7.1, "upper_mark_eV": -0.2}, "Sn 5p": {"electrons_per_atom": 0.9, "centre_eV": -3.38, "lower_mark_eV": -5.2, "upper_mark_eV": -0.3}, "F 2p": {"electrons_per_atom": 5.6, "centre_eV": -3.81, "lower_mark_eV": -5.6, "upper_mark_eV": -2.4}}, "shares_within_0.3_eV_of_the_valence_band_top_percent": {"Sn 5s": 39, "F 2p": 33, "Sn 5p": 13, "Tl 6s": 8, "Tl 6p": 3, "Pb 6p": 2, "the rest": 1}, "shares_within_0.3_eV_of_the_conduction_band_bottom_percent": {"Tl 6p": 47, "Pb 6p": 21, "Sn 5p": 12, "F 2p": 8, "Pb 6s": 1, "Sn 5s": 1, "the rest": 11}, "shares_of_the_highest_filled_state_percent": {"Sn 5s": 41, "F 2p": 32, "Sn 5p": 14, "Tl 6s": 8, "Pb 6p": 2, "Tl 6p": 1, "the rest": 1}, "shares_of_the_lowest_empty_state_percent": {"Tl 6p": 47, "Pb 6p": 20, "Sn 5p": 11, "F 2p": 9, "Pb 6s": 2, "the rest": 11}}, "ground_state": {"method": "r²SCAN", "program": "our DFT code", "energy_above_hull_meV_per_atom": 25, "magnetic_order": "none"}, "run_times": {"this_property": ["Our DFT code, r²SCAN single point with density of states (10 atoms, 5×5×5 k-mesh, 1,100-point k-mesh for the density of states): 90 s on 16 vCPUs (Intel Xeon)."]}}